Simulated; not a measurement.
{"fragment": "NH", "formula": "HN", "face": "Ir(211)", "about": "Part of a network of reactions for the thermal atomic layer deposition of Ir on itself. The slab was cut from the crystal at rev-vdW-DF2's lattice (a = 3.859 Å), and is 8.5 Å thick, with its lowest 50% of atoms held. It has (111) terraces three atoms wide, between (100) steps. In rev-vdW-DF2's tests of this slab with Cl, CO and an adatom, a finer k-mesh than the energies' moved an energy of adsorption by up to 0.008 eV (0.4%), a wider cell (where the site was the same) by 0.009 eV (0.5%), and more held layers by 0.02 eV (1.2%), where the percentages are of those energies' mean size.", "method": "Plane-wave PAW DFT. rev-vdW-DF2 made the structures and vibrations, from starts that learned potentials proposed, and r²SCAN+rVV10, optB88-vdW and RPBE are single points on those structures. optB88-vdW is close kin to rev-vdW-DF2, so their agreement shows little, and RPBE has no dispersion, so it binds large fragments too weakly. A star marks what is adsorbed. Each fragment is alone in its cell on a clean face, where a film that grows is crowded and rough. Energies are electronic, with no zero-point energy unless they say so. The slab is Ir72, with its lowest 36 atoms held, in a cell of 1.09 nm² by 25 Å, with a dipole correction. Its k-mesh is 2×2 shifted for structures and 3×3 shifted for energies, which are extrapolated from a Gaussian smearing of 0.2 eV. Each energy had a search for lower electronic states. rev-vdW-DF2's also tested for a magnet, and the other methods have spin only where it found one. Free molecules and solids were relaxed in rev-vdW-DF2 too, in cells and meshes of their own, and each method has one cutoff for them and the slab. Atoms count as bonded within 1.22 times the sum of their covalent radii plus 0.1 Å, and hollows of different stacking aren't told apart. Wavenumbers are with the slab held still, so by the reduced mass the stretch of a bond to one of its atoms is too low, by up to about half where that atom is much the lighter.", "search": "The learned potential PET-MAD relaxed 32 starts, which were made by docking it at random sites. It then tried 16 changes to the lowest. Another learned potential relaxed 48 more starts. DFT relaxed 2 of the proposed structures.", "known_errors": ["Against 9 binding energies of H, O and small molecules on Ru, Rh and Ir, derived from measurements, the mean absolute error was 0.33 eV (29% of the mean size) in rev-vdW-DF2, 0.49 (43%) in r²SCAN+rVV10, 0.33 (29%) in optB88-vdW and 0.29 (25%) in RPBE. In rev-vdW-DF2, all of them were too strong. RPBE's error is mostly that of NH₃ and two alkanes, which it binds too weakly or not at all. In rev-vdW-DF2, 7 differences between them of over 0.2 eV (0.61 on average) were 25% off, and 100% had the right sign. So rev-vdW-DF2 missed our pass mark (0.2 eV and 25%, with differences under 50% off and 85% right in sign). Trends between faces are barely tested. No measured case had a halogen, a precursor or a large ligand, or was on Mo or a compound.", "A random 75 early fragments were searched again, about three times as hard and from another seed. In rev-vdW-DF2 that found a state over 0.1 eV lower (3% of a mean formation energy) in 6 of them, by at most 0.8 eV. The larger ones among them had had about 50 to 65 starts on PET-MAD, where later ones have 112."], "formation_energy_eV": {"reaction": "NH3(g) → NH* + H2(g)", "rev-vdW-DF2": -0.43, "r²SCAN+rVV10": -0.44, "optB88-vdW": -0.43, "RPBE": -0.05, "range": "0.39 eV, 116% of their mean size (0.01 eV without RPBE)", "signs": "agree"}, "in_rev-vdW-DF2": {"bonded": "N to 2 Ir", "bonds_to_the_slab_Å": {"N1–Ir(s)": [1.91, 1.91]}, "own_bonds_Å": {"N1–H2": 1.03}, "bader_charge_e": -0.5, "bader_charges_e": {"N1": -0.91, "H2": 0.41}, "work_function_eV": {"clean": 5.53, "with_it": 5.17}, "d_band_centre_of_the_bonded_atoms_when_clean_eV": -1.9, "largest_move_of_a_slab_atom_Å": 0.12, "wavenumbers_cm-1": "127 370 489 628 809 3370", "poses_and_their_eV_above_it_on_the_structures_mesh": [["N to 2 Ir", 0.0], ["N to 3 Ir", 0.17]], "structure_Å": "N1 0.00 0.00 1.39; H2 0.04 0.05 2.42; Ir(s) 0.95 -1.04 0.11; Ir(s) -1.21 0.73 0.11"}, "run_times": ["a search for a fragment's poses with the learned potential PET-MAD (74 atoms): 125 s on 16 vCPUs (AMD EPYC).", "relaxations with a learned potential, and not DFT (74 atoms): 5 s on one shared H100.", "rev-vdW-DF2 relaxation of a slab, 3 runs (72 to 74 atoms): 37 to 297 s each on 16 vCPUs (AMD EPYC, Intel Xeon).", "rev-vdW-DF2 single point on a slab, with a search for lower electronic states, 3 runs (72 to 74 atoms): 23 to 482 s each on 16 vCPUs (AMD EPYC, Intel Xeon).", "r²SCAN+rVV10 single point on a slab, with a search for lower electronic states, 2 runs (72 to 74 atoms): 120 to 182 s each on 16 vCPUs (AMD EPYC).", "optB88-vdW single point on a slab, with a search for lower electronic states, 2 runs (72 to 74 atoms): 48 to 185 s each on 16 vCPUs (AMD EPYC, Intel Xeon).", "RPBE single point on a slab, with a search for lower electronic states, 2 runs (72 to 74 atoms): 37 to 86 s each on 16 vCPUs (AMD EPYC, Intel Xeon).", "rev-vdW-DF2 force constants of an adsorbate by finite differences in the DFT code (74 atoms): 188 s on 16 vCPUs (AMD EPYC)."]}